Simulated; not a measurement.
{"formula": "HfZrO4", "space_group": "I4_1md", "property": "effective masses", "method": {"name": "r²SCAN without spin–orbit coupling or phonons, as the bare bands' conductivity masses, averaged over each edge's carriers at 300 K", "program": "The DFT code and BoltzTraP2 26.3.1", "known_error": "In our tests against HSE06 with spin–orbit coupling, r²SCAN's mean masses were 8% off for the electrons of 12 semiconductors and 13% off for the holes of nine, which were mostly too light."}, "notes": ["A carrier's mass is the harmonic mean over directions.", "The distance to the next band is the least at one k-point, among the states within 0.1 eV of the edge.", "Coordinates of k are in the reciprocal axes of the conventional cell.", "The remaining notes are on the crystal's structure and ground state.", "The gap in r²SCAN is typically 20 to 30% too narrow, by our tests."], "values": {"electron_mass_mₑ": 1.0, "electron_masses_by_direction_mₑ": {"in the ab plane": 0.8, "along c": 2.1}, "electron_density_of_states_mass_mₑ": 1.1, "effective_density_of_conduction_states_at_300_K_per_cm3": 2.7e+19, "conduction_bottom_at": "Γ", "distance_to_the_next_conduction_band_eV": 0.15, "hole_mass_mₑ": 2.0, "hole_masses_by_direction_mₑ": {"in the ab plane": 3.1, "along c": 1.2}, "hole_density_of_states_mass_mₑ": 9.8, "effective_density_of_valence_states_at_300_K_per_cm3": 7.7e+20, "valence_top_at": "zone-boundary point k = (0, 0, 1)", "distance_to_the_next_valence_band_eV": 0.0}, "structure": {"cell": {"a": 7.178, "c": 10.43}, "sites": [["Hf", "8b", 0, 0.2502, 0], ["Zr", "8b", 0, 0.2498, 0.499], ["O", "4a", 0, 0, 0.0969], ["O", "4a", 0, 0, 0.3484], ["O", "4a", 0, 0, 0.5986], ["O", "4a", 0, 0, 0.8471], ["O", "16c", 0.2482, 0.2511, 0.1512]], "relaxed_in": "r²SCAN", "starting_structure": "a calculated one from the Materials Project"}, "ground_state": {"method": "r²SCAN", "program": "dft", "energy_above_hull_meV_per_atom": 37, "magnetic_order": "none"}, "notes_on_the_results": {"notes": ["Two bands meet at the valence top.", "The remaining notes are on the crystal's structure and ground state.", "The crystal's relaxation began in space group Cm with 24 atoms in the primitive cell, and ended within 0.03 Å of the higher symmetry of space group I4_1md."]}, "run_times": {"this_property": ["r²SCAN single point with band energies, 6 runs (24 atoms, 48 k-points): from 19 s (bands at 50 k-points) to 61 s (bands at 270 k-points) on 16 vCPUs (AMD EPYC), summing to 4.4 min.", "BoltzTraP2, band interpolation and Boltzmann transport (24 atoms, 15 bands, 634 irreducible k-points): 31 s on 4 vCPUs (AMD EPYC).", "Together these used 72 vCPU-minutes."]}}